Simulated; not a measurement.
{"formula": "YAu4In", "space_group": "P4/mmm", "property": "band gap", "method": {"name": "HSE06, without phonons or spin–orbit coupling", "program": "dft", "known_error": "In our tests HSE06 closed several narrow gaps, of up to 0.3 eV, and an optical one of 0.75 eV. A zero can also be false where the real crystal has a lower symmetry."}, "structure": {"cell": {"a": 3.691, "c": 8.911}, "sites": [["Y", "1a", 0, 0, 0], ["Au", "2g", 0, 0, 0.3373], ["Au", "2h", 0.5, 0.5, 0.1714], ["In", "1d", 0.5, 0.5, 0.5]], "relaxed_in": "r²SCAN", "starting_structure": "a calculated one from the Alexandria database"}, "values": {"band_gap_eV": 0.0, "band_gap_with_spin_orbit_eV": null}, "ground_state": {"method": "r²SCAN", "program": "dft", "energy_above_hull_meV_per_atom": 90, "band_gap_eV": 0.0, "band_gap_with_spin_orbit_eV": 0.0, "magnetic_order": "none"}, "notes_on_the_results": {"notes": ["HSE06 with spin–orbit coupling wasn't run, since so plain a metal would have no gap with it either.", "The remaining notes are on the crystal's structure and ground state.", "The crystal's relaxation began in space group P-1 with 6 atoms in the primitive cell, and ended within 0.03 Å of the higher symmetry of space group P4/mmm."]}, "run_times": {"this_property": ["HSE06 single point with band energies (6 atoms, 128 k-points, bands at 7 k-points): 31 s on 16 vCPUs (Intel Xeon)."]}}